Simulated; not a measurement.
{"step": "Al(CH2CHCH2)(CH3)* → Al(CH3)* + CH2CHCH2*", "face": "NiAl(110)", "about": "Part of a network of reactions for the thermal atomic layer deposition of NiAl on itself. The slab was cut from the crystal at rev-vdW-DF2's lattice (a = 2.881 Å), and is 6.2 Å thick, with its lowest 50% of atoms held and Al and Ni outermost. In rev-vdW-DF2 it had the lowest surface energy of 8 endings of 5 low-index faces that aren't polar, each in its smallest cell, at chemical potentials midway between those of the film's equilibria with its two neighbouring solids. In rev-vdW-DF2's tests of this slab with Cl, CO and an adatom, a finer k-mesh than the energies' moved an energy of adsorption by up to 0.02 eV (1.2%), a wider cell (where the site was the same) by 0.01 eV (1.1%), and more held layers by 0.04 eV (2.9%), where the percentages are of those energies' mean size.", "method": "Plane-wave PAW DFT in our DFT code. rev-vdW-DF2 made the structures and vibrations, from starts that learned potentials proposed, and r²SCAN+rVV10, optB88-vdW and RPBE are single points on those structures. optB88-vdW is close kin to rev-vdW-DF2, so their agreement shows little, and RPBE has no dispersion, so it binds large fragments too weakly. A star marks what is adsorbed. Each fragment is alone in its cell on a clean face, where a film that grows is crowded and rough. Energies are electronic, with no zero-point energy unless they say so. The slab is Al32Ni32, with its lowest 32 atoms held, in a cell of 0.94 nm² by 22.5 Å, with a dipole correction. Its k-mesh is 2×2 shifted for structures and 3×3 for energies, which are extrapolated from a Gaussian smearing of 0.2 eV. Each energy had a search for lower electronic states. rev-vdW-DF2's also tested for a magnet, and the other methods have spin only where it found one. Wavenumbers are with the slab held still, so by the reduced mass the stretch of a bond to one of its atoms is too low, by up to about half where that atom is much the lighter. Reactants and products are each at their lowest found, and apart, from runs that aren't among those timed here. Atoms count as bonded within 1.22 times the sum of their covalent radii plus 0.1 Å, and hollows of different stacking aren't told apart.", "search": "The learned potential PET-MAD began 32 scans, and refined the lowest, which it also tried at 24 other places. Another learned potential climbed from 32 copies of the lowest tops. DFT tried 2 of the lowest paths, and a lower one may exist. Moves between sites and conformers are taken to be faster than the step. One calculator jumped between all these structures, which is the likely cause of any warning on its trajectory's energy.", "known_errors": ["Against 15 barriers of small molecules on Ru, Rh, Ir and NiAl, derived from measurements (three are those of functionals that match molecular beams, one of them RPBE), the mean absolute error was 0.41 eV (46% of the mean size) in rev-vdW-DF2, 0.50 (55%) in r²SCAN+rVV10, 0.35 (39%) in optB88-vdW and 0.16 (18%) in RPBE. On average rev-vdW-DF2 put the 7 from the gas 0.56 eV (77%) too low, the 5 splittings on the surface 0.29 eV (31%) too low and the 3 recombinations 0.28 eV (22%) too high. In rev-vdW-DF2, 29 differences between them of over 0.2 eV (0.87 on average) were 58% off, and 86% had the right sign. So rev-vdW-DF2 missed our pass mark (0.2 eV and 25%, with differences under 50% off and 85% right in sign). RPBE met it. Trends between faces are barely tested. No measured case had a halogen, a precursor or a large ligand, or was on Mo or a silicide.", "In all 26 whole reactions that were checked against tabulated enthalpies (of metal halides, carbonyls and RuO₄), all four methods put the way from the gaseous precursor to the film too far uphill, by a mean 1.6 to 1.9 eV a molecule (47% to 57% of the mean size). Their spread doesn't show this error, and how it's shared among the steps is unknown.", "A random 162 steps were searched again on PET-MAD alone, about three times as hard and from another seed. In rev-vdW-DF2 its top was over 0.1 eV lower (about 14% of a typical barrier) in 24, and that much higher in 11. Only 10 of the lower ones were converged saddles that lead to the products, and those were at most 0.5 eV lower.", "As a test of the program alone, VASP made r²SCAN+rVV10 single points on the same structures for 1099 steps of smaller fragments without spin. Its barriers differed from our DFT code's by a mean 0.004 eV (0.6% of their mean size), and by at most 0.03."], "outcome": "In DFT a rough band between a minimum of the reactants and one of the products showed no saddle above both, so the top is the highest minimum on it.", "top_above_the_reactants_eV": {"rev-vdW-DF2": 0.2, "r²SCAN+rVV10": 0.03, "optB88-vdW": 0.35, "RPBE": 0.46, "range": "0.43 eV, 165% of their mean size (0.32 eV without RPBE)"}, "reaction_energy_eV": {"rev-vdW-DF2": 0.0, "r²SCAN+rVV10": -0.1, "optB88-vdW": 0.09, "RPBE": 0.08, "range": "0.19 eV, of values near zero (0.19 eV without RPBE)", "signs": "differ"}, "rates": {"about": "By transition-state theory, at kT/h over the highest in free energy of the top and the two sides, with no tunnelling, diffusion or count of equivalent paths. Where two fragments meet, a constant is per site, and is to be multiplied by both coverages. The adsorbate's atoms vibrate harmonically on a rigid slab, with imaginary modes and those under 50 cm⁻¹ raised to that, which understates the entropy of what is loosely bound.", "°C": [200, 300, 400], "forward": {"rev-vdW-DF2_zero_point_change_to_the_top_eV": -0.03, "rev-vdW-DF2_prefactor_over_the_top_at_300_°C_per_s": "2.9e+12", "log10_rate_constant_per_s": {"rev-vdW-DF2": [10.5, 10.9, 11.2], "r²SCAN+rVV10": [12.3, 12.4, 12.5], "optB88-vdW": [8.9, 9.6, 10.1], "RPBE": [7.7, 8.6, 9.2], "range": [4.6, 3.8, 3.3], "range_without_RPBE": [3.4, 2.8, 2.4]}}, "backward": {"rev-vdW-DF2_zero_point_change_to_the_top_eV": -0.02, "rev-vdW-DF2_prefactor_over_the_top_at_300_°C_per_s": "3.8e+12", "log10_rate_constant_per_s": {"rev-vdW-DF2": [10.5, 10.9, 11.2], "r²SCAN+rVV10": [11.3, 11.6, 11.8], "optB88-vdW": [9.9, 10.4, 10.8], "RPBE": [8.6, 9.4, 9.9], "range": [2.7, 2.2, 1.9], "range_without_RPBE": [1.4, 1.2, 1.0]}}}, "in_rev-vdW-DF2": {"apart": {"Al(CH2CHCH2)(CH3)*": "Al to 2 Al and 2 Ni; C to 1 Al", "Al(CH3)*": "Al to 2 Al and 2 Ni", "CH2CHCH2*": "C to 1 Ni (×2); C to 1 Al"}, "along_the_path": {"before": {"eV_against_the_top_on_the_structures_mesh": -0.21, "parting_Al1–C7_Å": 2.22, "bonded": "Al to 2 Al and 2 Ni; C to 1 Ni (×2); C to 1 Al"}, "top": {"eV_against_the_top_on_the_structures_mesh": 0.0, "parting_Al1–C7_Å": 3.29, "bonded": "Al to 2 Al and 2 Ni; C to 1 Ni (×2); C to 1 Al"}, "after": {"eV_against_the_top_on_the_structures_mesh": 0.0, "parting_Al1–C7_Å": 3.29, "bonded": "Al to 2 Al and 2 Ni; C to 1 Ni (×2); C to 1 Al"}}, "at_the_top": {"bonds_to_the_slab_Å": {"Al1–Ni(s)": [2.36, 2.36], "Al1–Al(s)": [2.72, 2.8], "C2–Ni(s)": [2.1], "C5–Ni(s)": [2.12], "C7–Al(s)": [2.15]}, "own_bonds_Å": {"C2–C5": 1.41, "C5–C7": 1.47, "Al1–C10": 1.96}, "bader_charge_e": 0.04, "bader_charges_e": {"Al1": 1.52, "C2": -0.2, "C5": -0.11, "C7": -0.54, "C10": -0.73}, "work_function_eV": {"clean": 4.89, "with_it": 4.09}, "d_band_centre_of_the_bonded_atoms_when_clean_eV": -1.53, "largest_move_of_a_slab_atom_Å": 0.28, "wavenumbers_cm-1": "68 72 89 98 121 149 158 167 240 260 319 449 450 565 620 626 640 738 860 901 910 956 990 1146 1168 1186 1330 1374 1393 1397 1440 2718 2930 2965 2977 3007 3010 3012 3050", "structure_Å": "Al1 0.00 0.00 1.76; C2 4.97 -1.65 2.02; H3 5.72 -0.96 2.42; H4 5.19 -2.71 2.24; C5 3.62 -1.23 2.01; H6 3.39 -0.23 2.38; C7 2.49 -2.15 1.82; H8 1.68 -2.06 2.56; H9 2.82 -3.22 1.84; C10 0.04 -0.08 3.72; H11 -0.65 0.65 4.14; H12 1.05 0.14 4.10; H13 -0.25 -1.08 4.08; Al(s) -1.64 1.21 -0.05; Al(s) 1.77 -1.27 -0.01; Ni(s) 0.92 1.11 -0.11; Ni(s) -0.74 -1.18 -0.16; Ni(s) 4.43 -1.18 0.04"}}, "notes": ["Another path has a saddle in rev-vdW-DF2, at +0.13 eV from this top."], "run_times": ["a search for a fragment's poses with the learned potential PET-MAD (77 atoms): 907 s on 16 vCPUs (AMD EPYC).", "a search for a step's saddles with the learned potential PET-MAD (77 atoms): 557 s on 16 vCPUs (AMD EPYC).", "rev-vdW-DF2 search for a saddle and its ends in our DFT code, with the learned potential PET-MAD choosing the steps (77 atoms): 516 s on 16 vCPUs (AMD EPYC).", "rev-vdW-DF2 relaxation of a slab in our DFT code (64 atoms): 23 s on 16 vCPUs (AMD EPYC).", "rev-vdW-DF2 single point on a slab in our DFT code, with a search for lower electronic states, 3 runs (64 to 77 atoms): 11 to 168 s each on 16 vCPUs (AMD EPYC).", "r²SCAN+rVV10 single point on a slab in our DFT code, with a search for lower electronic states, 2 runs (64 to 77 atoms): 71 to 94 s each on 16 vCPUs (AMD EPYC).", "optB88-vdW single point on a slab in our DFT code, with a search for lower electronic states, 2 runs (64 to 77 atoms): 18 to 31 s each on 16 vCPUs (AMD EPYC).", "RPBE single point on a slab in our DFT code, with a search for lower electronic states, 2 runs (64 to 77 atoms): 17 to 22 s each on 16 vCPUs (AMD EPYC).", "searches for saddles and their ends with a learned potential, and not DFT (77 atoms): 22 s on one shared H100.", "rev-vdW-DF2 force constants of an adsorbate by finite differences in our DFT code, 3 runs (77 atoms): 270 to 366 s each on 16 vCPUs (AMD EPYC)."]}